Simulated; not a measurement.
{"film": "Mo5Si3", "face": "Mo₅Si₃(110)", "precursor": "MoO2Br2", "co_reactants": ["SiH2Cl2"], "about": "A calculated cycle of thermal atomic layer deposition (ALD), in growth on one face of the film itself, so it says nothing of nucleation on another material. Its values are calculated, and use a measurement only where they say so. The precursor and the process may never have been tried, and volatility wasn't calculated. * marks an adsorbed species, (g) a gas and (s) a solid. Formulas show which atoms are joined, and no multiple bonds.", "caveat": "In rev-vdW-DF2's tests of this slab with Cl, CO and an adatom, a finer k-mesh than the energies' moved an energy of adsorption by up to 0.01 eV (0.7%), a wider cell (where the site was the same) by 0.010 eV (0.5%), and more held layers by 0.11 eV (5.8%), where the percentages are of those energies' mean size.", "series": ["Thermal ALD on Mo₅Si₃(110) with SiH2Cl2, in which the metal's precursor changes", "Thermal ALD on Mo₅Si₃(110) from MoO2Br2, in which the co-reactant changes", "Thermal ALD from MoO2Br2 and SiH2Cl2, in which the film or its face changes"], "conditions": "MoO2Br2 at 10 Pa for 2 s, then SiH2Cl2 at 100 Pa for 10 s, each followed by 5 s in vacuum.", "method": {"slab": "The slab was cut from the crystal at rev-vdW-DF2's lattice (a = 9.661, c = 4.905 Å), and is 6.8 Å thick, with its lowest 39% of atoms held and Si outermost. In rev-vdW-DF2 it had the lowest surface energy of 18 endings of 3 low-index faces that aren't polar, each in its smallest cell, at chemical potentials midway between those of the film's equilibria with its two neighbouring solids.", "dft": "Plane-wave PAW DFT in our DFT code. Each adsorbed fragment and each step was calculated alone on a slab about 11 to 14 Å wide. Learned potentials proposed poses and paths, and rev-vdW-DF2 gave the structures and the adsorbates' harmonic vibrations. r²SCAN+rVV10, optB88-vdW and RPBE are single points on those. optB88-vdW is close kin to rev-vdW-DF2, so their agreement shows little. RPBE has no dispersion, and can leave a molecule unbound on those structures, which acts as a false barrier to its landing, so its kinetics means little for bulky precursors.", "network": "The steps were listed by rule: the loss of each ligand, the scissions of small fragments, chosen transfers of H and of ligands, and the ways to volatile products. A step outside that list may be faster. A metal complex or silane that any of our cycles doses is taken only in the pose in which it lands, even where a step makes it on the face. Some have a form that is lower by 0.2 to about 2 eV, so such a step can be far too slow.", "rates": "Harmonic transition-state theory, on the adsorbates' own modes less a saddle's lowest, with those under 50 cm⁻¹ raised to that, and ideal gases with their full entropy. There's no tunnelling, and equivalent paths count once. Diffusion and a molecule's landing in its adsorbed state are assumed to have no barrier. An atom joins or leaves a solid, with no barrier, as a bare adatom. On a flat face a lone one usually lies well above the solid, so the last ligand may leave more easily at a real step or island. A metal atom can also do so with one of the face's O, as at a kink, and in a further run with one halogen. Either can give etching, which may or may not be real. Where DFT's layers of a compound film's own elements, or of Al or Zn, gather into islands, atoms also pass straight between those and the solids, which can speed etching as well as growth, though a step's values are a lone adatom's. Other atoms first have to leave theirs.", "simulation": "Our own mean-field rate equations, with 15 sites a nm² and nothing fitted to measurements, ran from the clean face for up to 100 cycles. Residues can go on building up for thousands, so even a growth that isn't marked as still changing may later fall, or stop. By-products never return, one with a metal, Si or B but no C or H leaves no faster than its vapour pressure in that functional allows (where it isn't also a reactant, and the calculated solids and 100 Pa of O2 can make it up; RPBE's is often many powers of ten above the others', and can give false etching), and the face keeps its structure. In a cycle, residues stay on top and block the face, and a solid that their chemical potentials favour is only noted. The precursor was also run by itself, on the steps that all its cycles on this face share, and once more with its metal's carbides, nitrides, oxides and phosphides free to grow and one atomic layer of the film within reach. Any carbon of its own can also become graphite, with no barrier, in a third such run, and in no other. In those three its own O, and its N except on a nitride, are crowded as its other fragments are. No other solid has a surface of its own, so the model can miss the growth of an oxide that ends a real window. The cycles ended sooner only where they repeated exactly, or were very slow to integrate. Any others are marked as still changing if their deposit varied by over 5% plus 0.005 atoms a nm² in the last 30, unless they swing. A swing's mean can depend on the time steps. The metal and each calculated compound of the film's two elements can grow, with no barrier to nucleation or to mixing, though a bare metal atom reaches a compound only through its pure solid, and one atomic layer of the earlier film can react in each cycle, or in the whole of a reactant's run by itself. Many windows rest on that depth. Si or B that nothing takes up stays adsorbed, so its dose limits itself by assumption. Bare foreign adatoms that are under 1e-20 a site name no solid, unless the face also holds islands of them, or bare carbon chains.", "crowding": "A fragment's binding weakens as in DFT's layers of it, or of one with the same two or more atoms other than H, and steeply beyond the densest, which a small cell can make too sharp for a large ligand. Any other, and NH3, is raised by the layer's spreading pressure times its van der Waals footprint, and if it's volatile by at most its binding. Any attraction in DFT's layers is left out, unless single atoms gather into islands. A gas with a calculated vapour pressure counts as volatile above 1e-4 Pa, a sharp switch that can itself start or stop the growth. Only this cycle's own layers lend their curves, so another cycle on this face may crowd the same fragment differently. A molecule that may lie on top of the layer takes almost no room, so one that evaporates slowly can pile up past a layer. A metal complex's saddle is raised as its reactants are, and any other by the mean of its two sides. There are no hydrogen bonds between unlike species, so NH3 and H2O are hindered too much. In 5678 of our rev-vdW-DF2 calculations of a fragment or a saddle in a layer of another, made after this rule was chosen, the mean rise was 0.52 eV, and 0.80 eV by this rule, whose mean error was 0.50 eV (77% of the rises' mean size). 40% of those layers were of O, CO, Cl or F, and 75% on pure metals. A full layer can jam, since a step's products need their whole size in it, which can give a false lack of growth. Growth can be very sensitive to those sizes: making one residue 7% smaller cut one cycle's a hundredfold, and giving fragments that differ only in H their own sizes, in place of one, moved some onsets by over 200 K, in several functionals alike. The model also assumes that H crowds only H, that bare metal atoms crowd only each other, that a co-reactant's own O, N, halogen, Si, B, Al or Zn species crowd only each other (but for O beside a halide or oxide precursor), and that all the rest crowd each other. In DFT's layers those groups do crowd each other. The assumption stands in for a real layer's defects and for reactions on top of it, so the groups' amounts can add up to more than a real face holds. One further run has a single group."}, "checks_against_measurements": ["This model missed our pass mark against published processes (70% of each outcome right, and temperatures within 50 K, better than guessing their median and 75% in order). So did an earlier version, whose cases guided its changes. It ran at its own doses, on flat faces, and is fitted to no case, but wasn't built blind to any. Growth counted, self-limited or not, at any temperature that the paper tried, unless one foreign solid stayed favoured. The figures are rev-vdW-DF2's. Its new cases are too few for a pass. Of 6 processes that grew the metal, it grew it in 3, but all of those are just old cases with one more dose. In 6 that grew an oxide or a nitride, it grew no metal, but nothing else either. For 7 precursors, its temperatures of decomposition were a mean 219 K from the published ones (42% of the absolute temperature; +162 K with its sign), or 120 K (23%; +40 K) if their carbon can become graphite, against 85 K for guessing their median. Many of the published ones are only upper bounds, and one is disputed. On the old cases, which are no test of the changes, it grew the metal in 19 of the 24 that did (RPBE in 4, and rev-vdW-DF2 in 2 if every adsorbate crowds every other), and wrongly in 3 of the 11 that didn't. It was off by 78 K (16%; +58 K) in 18 lowest reported temperatures of growth, against 47 K for guessing, and by 267 K (50%; +255 K) in 8 of decomposition, or 126 K (24%; +37 K) with graphite, against 86 K. Temperatures outside 50 to 650 °C count as those ends, and without graphite 9 of the 15 precursors didn't decompose below 650 °C. Most of the processes that grew the metal burn the ligands of Ru, Rh or Ir, and none confirms the model's growth from a chloride, or of a silicide or an aluminide.", "The model also missed our pass mark on published processes for Co, Cu, Ni, Pt, W and four nitrides, with no silicide or aluminide among them. They were listed beforehand, but the model was then changed after runs on closely related cycles, and a few weren't calculated. In rev-vdW-DF2 it grew the metal in 13 of 15 that did (7 if every adsorbate crowds every other, and 4 in RPBE), though two of those were only a Cu precursor's own decomposition. The count stayed at 13 until more of nitrogen's steps were added, which made it 14, but that came after these results had been seen, so the gain is no test. It grew the metal in just 2 of 12 more that had been set aside as poorer tests. It grew a conducting nitride in 2 of 10 that did, and only from 450 °C. Of 28 that gave an oxide, another nitride or nothing, it wrongly grew the conductor in 11 (4 with that crowding), and nothing in 14. With O₂ or O₃ as the only co-reactant, all 12 processes of Co, Cu, Ni and W really gave oxides, but it gave the metal in 7. It was off by a mean 122 K (23% of the absolute temperature; +89 K with its sign) in 11 lowest reported temperatures of growth, most of all on the nitrides, against 79 K for guessing their median. In 11 temperatures of decomposition, many only bounds and none on Cu or Ni, it was off by 264 K (51%; +264 K), or 135 K (26%; +84 K) with graphite, against 66 K. Those figures count as 650 °C the 2 that didn't grow below that, and the 7 that didn't decompose (1 with graphite).", "Against the tabulated enthalpies of 26 whole reactions of 12 precursors (halides, carbonyls and RuO₄), for each molecule of precursor, the mean absolute error was 1.57 eV (47% of the mean size) in rev-vdW-DF2, 1.59 (47%) in r²SCAN+rVV10, 1.94 (57%) in optB88-vdW and 1.76 (52%) in RPBE. Every one was too far uphill in every method, so the methods' spread doesn't show this error. VASP repeated three of them in all but RPBE, and was a further 0.05 to 0.36 eV uphill (2% to 13% of the error). In rev-vdW-DF2, 93 differences between them of over 0.3 eV (5.1 on average) were 15% off, and 95% had the right sign. So rev-vdW-DF2 missed our pass mark (0.5 eV and 15%). For 3 that burn two precursors' ligands, the mean absolute error was 5.53 eV (8.9% of the mean size) in rev-vdW-DF2, 4.46 (7.1%) in r²SCAN+rVV10, 5.67 (9.1%) in optB88-vdW and 4.88 (7.8%) in RPBE. So rev-vdW-DF2 missed our pass mark (the same).", "Against 15 barriers of small molecules on Ru, Rh, Ir and NiAl, derived from measurements (three are those of functionals that match molecular beams, one of them RPBE), the mean absolute error was 0.41 eV (46% of the mean size) in rev-vdW-DF2, 0.50 (55%) in r²SCAN+rVV10, 0.35 (39%) in optB88-vdW and 0.16 (18%) in RPBE. On average rev-vdW-DF2 put the 7 from the gas 0.56 eV (77%) too low, the 5 splittings on the surface 0.29 eV (31%) too low and the 3 recombinations 0.28 eV (22%) too high. In rev-vdW-DF2, 29 differences between them of over 0.2 eV (0.87 on average) were 58% off, and 86% had the right sign. So rev-vdW-DF2 missed our pass mark (0.2 eV and 25%, with differences under 50% off and 85% right in sign). RPBE met it. Trends between faces are barely tested. No measured case had a halogen, a precursor or a large ligand, or was on Mo or a silicide.", "Against 9 binding energies of H, O and small molecules on Ru, Rh and Ir, derived from measurements, the mean absolute error was 0.33 eV (29% of the mean size) in rev-vdW-DF2, 0.49 (43%) in r²SCAN+rVV10, 0.33 (29%) in optB88-vdW and 0.29 (25%) in RPBE. In rev-vdW-DF2, all of them were too strong. RPBE's error is mostly that of NH₃ and two alkanes, which it binds too weakly or not at all. In rev-vdW-DF2, 7 differences between them of over 0.2 eV (0.61 on average) were 25% off, and 100% had the right sign. So rev-vdW-DF2 missed our pass mark (0.2 eV and 25%, with differences under 50% off and 85% right in sign). Trends between faces are barely tested. No measured case had a halogen, a precursor or a large ligand, or was on Mo or a compound."], "this_network": {"fragments": 77, "steps": {"with a saddle": 110, "with no saddle on their lowest proposed path": 7, "with an estimated top": 6, "dropped, since a fragment of theirs falls apart by itself": 2}, "layers": 10}, "how_steps_are_given": "Each functional's list is the reaction energy and the barrier (electronic, in eV), and log10 of the rate constant per second at 200, 300 and 400 °C. All are for the bare face, and count from reactants that lie apart, so crowding changes them. A rate is the constant times each reactant's coverage, and a landing's is for one site at its dose's pressure. The bonds and the prefactor are rev-vdW-DF2's, and the prefactor goes with the electronic barrier at 300 °C. The lists of fastest steps rank only scissions, chosen transfers and desorption, and not additions or most other reverse steps, which may be faster.", "cycle": {"simulation": "rev-vdW-DF2's at 575 °C", "outcome": "self-limited growth, off the film's composition, with solid SiO2 favoured", "its mean cycle's balance for each Mo atom, to two figures, without traces but with side reactions, which an endless supply of gas can make huge": "1.9 MoO2Br2(g) + 650000 SiH2Cl2(g) → MoSi2(s) + 0.86 MoOBr2(g) + 0.048 SiHCl3(g) + SiBr2(g) + 650000 SiCl2(g) + 0.1 SiH3Cl(g) + 2.9 SiO(g) + 650000 H2(g) + 12 HCl(g)", "route": "One closed route along that cycle's net flows, for one unit of MoSi2. Others run beside it, so its net reaction needn't be the balance.", "net": {"reaction": "MoO2Br2(g) + 5 SiH2Cl2(g) → MoSi2(s) + SiBr2(g) + 2 SiO(g) + 10 HCl(g)", "electronic energy, and free energy at 200, 300 and 400 °C with each gas at 1 bar, in eV": {"rev-vdW-DF2": [9.17, 4.6, 3.7, 2.81], "r²SCAN+rVV10": [10.5, 5.93, 5.04, 4.15], "optB88-vdW": [10.01, 5.44, 4.54, 3.65], "RPBE": [9.18, 4.61, 3.71, 2.82]}, "agreement": "The functionals agree on the sign at 300 °C, where they differ by up to 1.34 eV, or 32% of its mean size.", "by_other_methods": {"about": "Enthalpy at 298 K, partly from measurement. The gases and the solid's free atoms are in each method, in Gaussians, with rev-vdW-DF2's vibrations. The atoms condense by their elements' measured enthalpies of sublimation (CRC Handbook, 2000), and a compound forms from its elements in rev-vdW-DF2. It has no spin–orbit coupling, whose lowering of a heavy atom would put deposition further downhill. No rate or simulation uses it. Against the tabulated enthalpies of 12 reductions of gaseous halides and oxides by H₂, the mean absolute error was 0.46 eV (20% of the mean size) in ωB97M-V, 0.55 (23%) in ωB97M(2) and 0.35 (15%) in CCSD(T). So ωB97M-V missed our pass mark (0.5 eV and 15%). On the 26 reactions by which the slabs' methods were checked, the mean absolute error was 0.72 eV (21% of the mean size) in ωB97M-V, 0.85 (25%) in ωB97M(2) and 0.32 (9.4%) in CCSD(T). On the 3 that burn ligands, the mean absolute error was 1.68 eV (2.7% of the mean size) in ωB97M-V, 1.68 (2.7%) in ωB97M(2) and 0.32 (2.1%) in CCSD(T) (on the 1 that gave a value). No scored case had Rh or Ir.", "enthalpy_at_25_°C_eV": {"CCSD(T)": 7.87, "ωB97M-V": 7.62, "ωB97M(2)": 8.43}}}, "doses": [{"dose": "MoO2Br2", "sum": "MoO2Br2(g) + 3 Si* → MoSi2(s) + SiBr2(g) + 2 O*", "steps": [{"step": "MoO2Br2(g) → MoO2Br2*", "rev-vdW-DF2": [-2.96, 0.0, 3.7, 3.6, 3.6], "r²SCAN+rVV10": [-3.33, 0.0, 3.7, 3.6, 3.6], "optB88-vdW": [-2.85, 0.0, 3.7, 3.6, 3.6], "RPBE": [-0.96, 0.0, 3.7, 3.6, 3.6]}, {"step": "MoO2Br2* → MoO2Br* + Br*, with no saddle by assumption", "note": "Many starts of MoO2Br2* fell apart as they relaxed on the learned potential PET-MAD, so the simulation lets it split and rejoin with no saddle, beside any path that has one. DFT didn't test that.", "reaction_energy_eV": {"rev-vdW-DF2": -0.78, "r²SCAN+rVV10": -0.75, "optB88-vdW": -0.81, "RPBE": -0.83}}, {"step": "MoO2Br* → MoO2* + Br*", "note": "Its lowest proposed path only rose, with no saddle, so the barrier is a lower bound for that path.", "rev-vdW-DF2": [0.05, 0.4, 8.8, 9.6, 10.1], "r²SCAN+rVV10": [0.11, 0.46, 8.2, 9.0, 9.6], "optB88-vdW": [0.01, 0.35, 9.3, 10.0, 10.5], "RPBE": [-0.24, 0.04, 12.6, 12.7, 12.8], "log10_prefactor": 13.0}, {"step": "MoO2* → MoO* + O*", "rev-vdW-DF2": [-0.22, 0.32, 9.1, 9.7, 10.2], "r²SCAN+rVV10": [-0.25, 0.36, 8.7, 9.4, 9.9], "optB88-vdW": [-0.22, 0.32, 9.2, 9.8, 10.2], "RPBE": [-0.27, 0.22, 10.2, 10.6, 10.9], "bonds_at_the_saddle": "Mo–O 3.18 Å", "log10_prefactor": 12.6}, {"step": "MoO* → Mo(s) + O*, as at a kink, with no saddle by assumption", "reaction_energy_eV": {"rev-vdW-DF2": -1.42, "r²SCAN+rVV10": -1.5, "optB88-vdW": -1.4, "RPBE": -0.92}}, {"step": "1/2 Mo(s) + Si* → 1/2 MoSi2(s)", "times": "2", "reaction_energy_eV": {"rev-vdW-DF2": -0.9, "r²SCAN+rVV10": -0.98, "optB88-vdW": -0.83, "RPBE": -0.88}}, {"step": "Br* + Si* → SiBr*", "rev-vdW-DF2": [0.26, 1.01, 2.1, 3.9, 5.3], "r²SCAN+rVV10": [0.26, 1.18, 0.2, 2.4, 4.0], "optB88-vdW": [0.2, 0.95, 2.7, 4.5, 5.7], "RPBE": [0.1, 1.1, 1.1, 3.1, 4.6], "bonds_at_the_saddle": "Si–Br 2.64 Å", "log10_prefactor": 12.8}, {"step": "SiBr* + Br* → SiBr2*", "rev-vdW-DF2": [0.48, 1.05, 1.7, 3.6, 5.0], "r²SCAN+rVV10": [0.52, 1.16, 0.5, 2.6, 4.1], "optB88-vdW": [0.44, 1.04, 1.8, 3.7, 5.1], "RPBE": [0.39, 1.02, 2.0, 3.9, 5.2], "bonds_at_the_saddle": "Br–Si 2.74 Å", "log10_prefactor": 12.9}, {"step": "SiBr2* → SiBr2(g)", "rev-vdW-DF2": [2.64, 2.64, -10.1, -5.4, -2.1], "r²SCAN+rVV10": [2.96, 2.96, -13.5, -8.2, -4.5], "optB88-vdW": [2.63, 2.63, -10.0, -5.3, -2.0], "RPBE": [1.8, 1.8, -1.2, 2.0, 4.2], "log10_prefactor": 17.8}]}, {"dose": "SiH2Cl2", "sum": "5 SiH2Cl2(g) + 2 O* → 2 SiO(g) + 10 HCl(g) + 3 Si*", "steps": [{"step": "SiH2Cl2(g) → SiH2Cl2*", "times": "5", "rev-vdW-DF2": [-1.37, 0.0, 4.9, 4.9, 4.8], "r²SCAN+rVV10": [-1.5, 0.0, 4.9, 4.9, 4.8], "optB88-vdW": [-1.27, 0.0, 4.9, 4.9, 4.8], "RPBE": [-0.47, 0.0, 4.9, 4.9, 4.7]}, {"step": "SiH2Cl2* → SiHCl2* + H*", "times": "5", "rev-vdW-DF2": [-0.76, 0.0, 12.4, 12.4, 12.4], "r²SCAN+rVV10": [-0.76, 0.01, 12.4, 12.4, 12.4], "optB88-vdW": [-0.81, 0.0, 12.4, 12.4, 12.4], "RPBE": [-0.77, 0.0, 12.5, 12.4, 12.4], "bonds_at_the_saddle": "Si–H 1.81 Å", "log10_prefactor": 12.4}, {"step": "SiHCl2* → SiHCl* + Cl*", "times": "5", "rev-vdW-DF2": [-0.21, 0.85, 3.8, 5.4, 6.5], "r²SCAN+rVV10": [-0.18, 0.96, 2.7, 4.4, 5.7], "optB88-vdW": [-0.24, 0.84, 3.9, 5.5, 6.6], "RPBE": [-0.08, 0.82, 4.1, 5.6, 6.7], "bonds_at_the_saddle": "Si–Cl 2.31 Å", "log10_prefactor": 12.9}, {"step": "SiHCl* → SiCl* + H*", "times": "5", "rev-vdW-DF2": [-0.23, 0.56, 6.9, 7.9, 8.6], "r²SCAN+rVV10": [-0.28, 0.44, 8.2, 9.0, 9.5], "optB88-vdW": [-0.17, 0.64, 6.1, 7.2, 8.0], "RPBE": [-0.23, 0.4, 8.6, 9.3, 9.8], "bonds_at_the_saddle": "Si–H 1.86 Å", "log10_prefactor": 12.8}, {"step": "SiCl* → Cl* + Si*", "times": "5", "rev-vdW-DF2": [-0.14, 0.93, 2.8, 4.6, 5.8], "r²SCAN+rVV10": [-0.13, 1.09, 1.2, 3.2, 4.6], "optB88-vdW": [-0.09, 0.94, 2.7, 4.5, 5.7], "RPBE": [0.01, 0.93, 2.9, 4.6, 5.8], "bonds_at_the_saddle": "Si–Cl 2.17 Å", "log10_prefactor": 12.8}, {"step": "Cl* + H* → HCl*", "times": "10", "rev-vdW-DF2": [1.91, 1.99, -6.9, -3.3, -0.7], "r²SCAN+rVV10": [2.05, 2.12, -8.4, -4.5, -1.8], "optB88-vdW": [1.91, 2.0, -7.1, -3.5, -0.9], "RPBE": [1.59, 1.82, -5.1, -1.8, 0.5], "bonds_at_the_saddle": "Cl–H 1.41 Å", "log10_prefactor": 14.2}, {"step": "HCl* → HCl(g)", "times": "10", "rev-vdW-DF2": [0.24, 0.24, 11.7, 12.0, 12.2], "r²SCAN+rVV10": [0.24, 0.24, 11.7, 12.0, 12.2], "optB88-vdW": [0.28, 0.28, 11.3, 11.7, 11.9], "RPBE": [-0.02, 0.0, 13.0, 13.1, 13.1], "log10_prefactor": 14.1}, {"step": "Si* + O* → SiO*", "times": "2", "rev-vdW-DF2": [0.19, 0.59, 6.7, 7.8, 8.6], "r²SCAN+rVV10": [0.29, 0.74, 5.2, 6.5, 7.5], "optB88-vdW": [0.12, 0.58, 6.9, 8.0, 8.7], "RPBE": [0.26, 0.59, 6.8, 7.8, 8.6], "bonds_at_the_saddle": "O–Si 2.30 Å", "log10_prefactor": 13.0}, {"step": "SiO* → SiO(g)", "times": "2", "rev-vdW-DF2": [2.32, 2.32, -7.3, -3.2, -0.3], "r²SCAN+rVV10": [2.62, 2.62, -10.6, -5.8, -2.6], "optB88-vdW": [2.24, 2.24, -6.5, -2.5, 0.3], "RPBE": [1.66, 1.66, -0.3, 2.6, 4.7], "log10_prefactor": 17.2}]}]}, "competing_reactions": {"fastest_steps_of_each_reactant_and_ligand": {"MoO2Br2*": [{"step": "MoO2Br2* → MoO2Br* + Br*, with no saddle by assumption", "values": "as above"}, {"step": "MoO2Br2* → MoOBr2* + O*", "rev-vdW-DF2": [-1.03, 0.4, 9.0, 9.7, 10.2], "r²SCAN+rVV10": [-1.1, 0.45, 8.5, 9.3, 9.9], "optB88-vdW": [-1.04, 0.39, 9.1, 9.8, 10.3], "RPBE": [-1.03, 0.4, 9.0, 9.7, 10.3], "bonds_at_the_saddle": "Mo–O 2.38 Å", "log10_prefactor": 13.2}, {"step": "MoO2Br2* → MoO2Br* + Br*", "rev-vdW-DF2": [-0.78, 0.52, 8.1, 9.0, 9.7], "r²SCAN+rVV10": [-0.75, 0.62, 7.1, 8.2, 9.0], "optB88-vdW": [-0.81, 0.42, 9.2, 10.0, 10.5], "RPBE": [-0.83, 0.14, 12.1, 12.4, 12.5], "bonds_at_the_saddle": "Mo–Br 3.34 Å", "log10_prefactor": 13.6}, {"step": "MoO2Br2* → MoO2Br2(g)", "rev-vdW-DF2": [2.96, 2.96, -11.6, -6.2, -2.5], "r²SCAN+rVV10": [3.33, 3.33, -15.6, -9.6, -5.4], "optB88-vdW": [2.85, 2.85, -10.4, -5.3, -1.7], "RPBE": [0.96, 0.96, 9.7, 11.3, 12.4], "log10_prefactor": 19.7}], "SiH2Cl2*": [{"step": "SiH2Cl2* → SiHCl2* + H*", "values": "as above"}, {"step": "SiH2Cl2* → SiH2Cl2(g)", "rev-vdW-DF2": [1.37, 1.37, 2.3, 4.8, 6.5], "r²SCAN+rVV10": [1.5, 1.5, 1.0, 3.7, 5.6], "optB88-vdW": [1.27, 1.27, 3.4, 5.7, 7.2], "RPBE": [0.47, 0.47, 12.0, 12.8, 13.1], "log10_prefactor": 16.9}, {"step": "SiH2Cl2* → SiH2Cl* + Cl*", "rev-vdW-DF2": [-0.91, 1.06, 1.5, 3.4, 4.8], "r²SCAN+rVV10": [-0.88, 1.18, 0.2, 2.4, 3.9], "optB88-vdW": [-0.99, 1.09, 1.1, 3.1, 4.6], "RPBE": [-0.8, 1.19, 0.1, 2.3, 3.8], "bonds_at_the_saddle": "Cl–Si 2.88 Å", "log10_prefactor": 12.8}]}, "the_precursor_alone": {"about": "One dose and purge of the precursor on the clean face at 400 °C, in rev-vdW-DF2's simulation.", "gases_given_off_less_taken_up_per_nm2": {"MoO2Br2(g)": -15, "MoOBr3(g)": 9.3, "MoBr4(g)": 0.051, "SiBr2(g)": 0.049, "MoOBr2(g)": 0.0085}, "left_on_each_nm2": {"O*": 20, "SiBr2*": 0.5}, "one_of_its_routes": "1/12 Mo5Si3(s) + MoO2Br2(g) → 1/4 Mo3Si(s) + 2/3 MoOBr3(g) + 4/3 O*", "steps": [{"step": "MoO2Br2(g) → MoO2Br2*", "values": "as above"}, {"step": "MoO2Br2* → MoOBr2* + O*", "times": "2/3", "values": "as above"}, {"step": "MoO2Br2* → MoO2Br* + Br*, with no saddle by assumption", "times": "1/3", "values": "as above"}, {"step": "MoO2Br* → MoO2* + Br*", "times": "1/3", "values": "as above"}, {"step": "MoOBr2* + Br* → MoOBr3*", "times": "2/3", "rev-vdW-DF2": [0.88, 1.13, 0.8, 2.8, 4.3], "r²SCAN+rVV10": [0.96, 1.21, -0.1, 2.2, 3.8], "optB88-vdW": [0.85, 1.09, 1.2, 3.2, 4.6], "RPBE": [0.72, 0.94, 2.8, 4.5, 5.7], "bonds_at_the_saddle": "Mo–Br 3.46 Å", "log10_prefactor": 12.8}, {"step": "MoOBr3* → MoOBr3(g)", "times": "2/3", "rev-vdW-DF2": [3.66, 3.66, -18.3, -11.7, -7.1], "r²SCAN+rVV10": [3.82, 3.82, -20.0, -13.1, -8.3], "optB88-vdW": [3.55, 3.55, -17.1, -10.7, -6.2], "RPBE": [1.78, 1.78, 1.7, 4.8, 7.0], "log10_prefactor": 20.5}, {"step": "MoO2* → MoO* + O*", "times": "1/3", "values": "as above"}, {"step": "MoO* → Mo(s) + O*, as at a kink, with no saddle by assumption", "times": "1/3", "values": "as above"}, {"step": "3/4 Mo5Si3(s) → 5/4 Mo3Si(s) + Si*", "times": "1/5", "reaction_energy_eV": {"rev-vdW-DF2": 0.93, "r²SCAN+rVV10": 1.01, "optB88-vdW": 0.9, "RPBE": 0.94}}, {"step": "5/3 Mo(s) + Si* → 1/3 Mo5Si3(s)", "times": "1/5", "reaction_energy_eV": {"rev-vdW-DF2": -1.21, "r²SCAN+rVV10": -1.34, "optB88-vdW": -1.14, "RPBE": -1.21}}]}, "by_thermodynamics": {"about": "Each reactant's most favourable overall reaction by itself or with the film, whatever its rate, among the calculated solids and this network's gases, by rev-vdW-DF2's free energy at 300 °C.", "MoO2Br2": {"reaction": "11/8 Mo5Si3(s) + MoO2Br2(g) → 21/8 Mo3Si(s) + SiO2(s) + 1/2 SiBr4(g)", "electronic energy, and free energy at 200, 300 and 400 °C with each gas at 1 bar, in eV": {"rev-vdW-DF2": [-3.68, -2.92, -2.78, -2.64], "r²SCAN+rVV10": [-4.26, -3.5, -3.36, -3.22], "optB88-vdW": [-3.89, -3.13, -2.99, -2.85], "RPBE": [-2.57, -1.81, -1.67, -1.53]}, "agreement": "The functionals agree on the sign at 300 °C, where they differ by up to 1.69 eV, or 63% of its mean size."}, "SiH2Cl2": {"reaction": "1/14 Mo5Si3(s) + SiH2Cl2(g) → 5/14 MoSi2(s) + 1/2 SiCl4(g) + H2(g)", "electronic energy, and free energy at 200, 300 and 400 °C with each gas at 1 bar, in eV": {"rev-vdW-DF2": [-0.37, -0.54, -0.57, -0.6], "r²SCAN+rVV10": [-0.38, -0.55, -0.58, -0.61], "optB88-vdW": [-0.26, -0.43, -0.46, -0.49], "RPBE": [-0.23, -0.4, -0.43, -0.46]}, "agreement": "The functionals agree on the sign at 300 °C, where they differ by up to 0.15 eV, or 29% of its mean size."}}, "decomposition_in_the_gas": {"method": "Single points in Gaussian bases in our DFT code, on PBE0-D3(BJ) structures, for the single steps that a search with the learned potential OrbMol-v2 found likeliest. Saddles have transition-state theory's rates, and bonds that break without one a ceiling, from rejoining at every collision. The rates are for 10 Pa of the vapour in 100 Pa of N2, and are forward ones alone, so less is lost where the products rejoin. Surfaces, chains and routes of several steps aren't counted, and can be far faster. Against 5 measured rates of silanes' and aluminium alkyls' eliminations at high pressure, the rates were off by a mean factor of 18.1 in ωB97M-V, 19.8 in PBE0-D3(BJ) and 86.0 in r²SCAN-D4. As free-energy barriers, in ωB97M-V, 8 differences between them of over 0.2 eV (0.68 on average) were 29% off, and 100% had the right sign. So ωB97M-V missed our pass mark (tenfold, with differences under 50% off and 85% right in sign). No transition metal's rate was checked, nor the slowing at low pressure. These rates aren't in the simulation.", "MoO2Br2": {"fastest_at_400_°C": "MoO2Br2 → MoO2Br + Br", "log10 of a ceiling on the calculated channels' forward rate per second at 200, 300 and 400 °C": {"ωB97M-V": [-20.3, -14.4, -10.3], "PBE0-D3(BJ)": [-22.4, -16.1, -11.7], "r²SCAN-D4": [-24.1, -17.5, -12.9], "ωB97M(2)": [-22.9, -16.5, -12.0], "CCSD(T)": [-22.0, -15.8, -11.5]}}, "SiH2Cl2": {"fastest_at_400_°C": "SiH2Cl2 → SiHCl + HCl", "log10 of the calculated channels' forward rate per second at 200, 300 and 400 °C": {"ωB97M-V": [-18.9, -13.3, -9.4], "PBE0-D3(BJ)": [-17.4, -12.1, -8.4], "r²SCAN-D4": [-18.2, -12.7, -8.9], "ωB97M(2)": [-19.7, -14.0, -10.0], "CCSD(T)": [-19.3, -13.6, -9.7]}}}}, "simulated_growth": {"about": "Simulated every 25 °C. Growth is the metal's atoms a nm² in the last cycle, and counts from 0.15. It's unlimited, as in chemical vapour deposition, if it's over 30 or if a dose of the precursor by itself still deposits over a quarter as much after 200 to 1,900 s of it, on the shared steps, which lack any traps or routes that this cycle's add. That deposit may then still be changing, by tenfold or more. What one reactant deposits otherwise is named at about that share, and etching is a net loss of the metal. Such rates assume an endless supply of gas. Self-limited growth needn't be saturated, since the cycle may clear the residues that stop a reactant by itself. A window is where growth is self-limited, the metal's share of the deposit is within 9 at.% of the film's, the precursor doesn't go on depositing with its residues, and no foreign solid is named. One is named only if it's favoured at the end of every dose (in unlimited growth, of the precursor's), among the elements and the incomplete set of compounds, nearly all binary, that were calculated. The face also has to hold over one atom a nm² of each of its foreign elements, even if only in whole ligands, so a solid may be favoured within a window too. Of several, the one that gains most for each of its atoms is named, though another may be more stable. Where the cycles swing, and no solid passes that test in all of them, one that passes it in over half of them is named. All four functionals put every checked deposition from a halide, a carbonyl or RuO4 too far uphill, by about half of its enthalpy's mean size, so a lack of growth, or etching, may be false even where they agree.", "doubt": "MoOBr2 or SiO leaves as fast as its vapour pressure in the model allows at 550 to 650 °C in rev-vdW-DF2; 375 °C in r²SCAN+rVV10; 550 to 650 °C in optB88-vdW; 425 to 525 °C in RPBE. That rate is an upper bound, and the pressure can be several powers of ten off, so any etching, onset or end of growth there is unsure. Near or below the simulated amounts of O*, DFT's layers rebuild the face or react, so their saturation is unsure, and a real face may go on reacting.", "rev-vdW-DF2": {"outcomes": {"50 to 550 °C": "no growth of Mo5Si3, with solid SiO2 favoured", "575 to 625 °C": "self-limited growth, off the film's composition, with solid SiO2 favoured", "650 °C": "self-limited growth, off the film's composition, with solid SiO2 favoured; a dose converts or removes nearly all of the main solid within reach, so the amounts may depend on that assumed depth"}, "°C": [100, 150, 200, 250, 300, 350, 400], "Mo in a cycle": [0, 0, 0, 0, 0, 0.0062, 0], "Si in a cycle": [0, 0.023, 0, 0, 0, 0.013, 0], "Mo from the precursor alone": [0, 0.0092, 0, 0, 0, 0, 0], "still_changing_in_the_last_cycle": "150 °C", "earlier_cycles_that_did_grow_where_the_last_doesn't,_if_ten_or_more": {"175 °C": 15}, "where_the_layer_swings_from_cycle_to_cycle_so_that_the_last_ones'_mean_is_given": "575 °C", "at_400_°C_where_the_cycles_give_no_growth": {"left_on_each_nm2": {"O*": 20, "SiO*": 4.1, "Si*": 3.4}}}, "r²SCAN+rVV10": {"outcomes": {"50 to 650 °C": "no growth of Mo5Si3, with solid SiO2 favoured"}, "°C": [100, 150, 200, 250, 300, 350, 400], "Mo in a cycle": [0, 0, 0, 0, 0, 0, 0], "Si in a cycle": [0, 0, 0, 0, 0, 0, 0], "Mo from the precursor alone": [0, 0, 0, 0, 0, 0, 0], "still_changing_in_the_last_cycle": "200 °C", "at_400_°C_where_the_cycles_give_no_growth": {"left_on_each_nm2": {"O*": 20, "Si*": 11, "SiO*": 0.46}}}, "optB88-vdW": {"outcomes": {"50 to 575 °C": "no growth of Mo5Si3, with solid SiO2 favoured", "600 to 650 °C": "self-limited growth, off the film's composition, with solid SiO2 favoured"}, "°C": [100, 150, 200, 250, 300, 350, 400], "Mo in a cycle": [0, 0, 0, 0, 0, 0, 0], "Si in a cycle": [0, 0, 0, 0, 0, 0, 0], "Mo from the precursor alone": [0, 0.023, 0, 0, 0, 0, 0], "still_changing_in_the_last_cycle": "150 °C", "earlier_cycles_that_did_grow_where_the_last_doesn't,_if_ten_or_more": {"175 °C": 14}, "at_400_°C_where_the_cycles_give_no_growth": {"left_on_each_nm2": {"O*": 20, "SiO*": 3.7, "Si*": 2.5}, "most_limiting_step": "SiH2OH* + H* → SiH3OH*, in the dose and purge of SiH2Cl2. Its barrier on the bare face is 0.99 eV. Made ten times faster both ways, it raises the growth a few cycles later from 3.6e-08 to 1.1e-07, the most of 5 tried that pile up no residue. Over the last 20 of 200 more cycles the mean growth is 5.2e-05 with that haste, and about 0 without."}}, "RPBE": {"outcomes": {"50 to 425 °C": "no growth of Mo5Si3, with solid SiO2 favoured", "450 °C": "self-limited growth, off the film's composition, with solid SiO2 favoured", "475 °C": "self-limited growth, off the film's composition, with solid SiO2 favoured; a dose converts or removes nearly all of the main solid within reach, so the amounts may depend on that assumed depth", "500 to 650 °C": "self-limited growth, off the film's composition; a dose converts or removes nearly all of the main solid within reach, so the amounts may depend on that assumed depth"}, "°C": [100, 150, 200, 250, 300, 350, 400], "Mo in a cycle": [0, 0, 0, 0, 0, 0, 0.021], "Si in a cycle": [0, 0, 0.0076, 0.053, 0, 0, 0.042], "Mo from the precursor alone": [0, 0, 0, 0, 0, 0, -0.005], "still_changing_in_the_last_cycle": "275 °C", "at_400_°C_where_the_cycles_give_no_growth": {"left_on_each_nm2": {"O*": 10, "Si*": 5.5, "SiO*": 0.12}, "most_limiting_step": "SiO* → SiO(g), in the dose and purge of SiH2Cl2. Its barrier on the bare face is 1.66 eV. Made ten times faster both ways, it raises the growth a few cycles later from 0.021 to 0.19, the most of 21 tried that pile up no residue. Over the last 20 of 200 more cycles the mean growth is 0.21 with that haste, and 0.021 without. The gas's vapour pressure may be what limits it."}}, "rev-vdW-DF2, if every adsorbate crowds every other": {"50 to 550 °C": "no growth of Mo5Si3, with solid SiO2 favoured", "575 to 650 °C": "self-limited growth, off the film's composition, with solid SiO2 favoured"}, "rev-vdW-DF2, if a metal atom can join or leave the film with one halogen, as at a kink": {"50 to 550 °C": "no growth of Mo5Si3, with solid SiO2 favoured", "575 to 625 °C": "self-limited growth, off the film's composition, with solid SiO2 favoured", "650 °C": "self-limited growth, off the film's composition, with solid SiO2 favoured; a dose converts or removes nearly all of the main solid within reach, so the amounts may depend on that assumed depth"}}, "one_simulated_cycle": {"about": "The mean of the last 45 of the 100 cycles, which swing, of rev-vdW-DF2's simulation at 575 °C, on each nm². Only the largest amounts are given.", "doses": [{"dose": "MoO2Br2", "gases_given_off_less_taken_up": {"MoO2Br2(g)": -0.32, "SiBr2(g)": 0.17, "SiO(g)": 0.15, "MoOBr2(g)": 0.14, "MoO2Br(g)": 0.0065}, "left_after_its_purge": {"O*": 20, "Si*": 5.9, "SiO*": 2.8}, "change_in_solids": {"MoSi2(s)": 0.17}}, {"dose": "SiH2Cl2", "gases_given_off_less_taken_up": {"SiH2Cl2(g)": -110000, "SiCl2(g)": 110000, "H2(g)": 110000, "HCl(g)": 2.0, "SiO(g)": 0.32, "SiH3Cl(g)": 0.017, "SiHCl3(g)": 0.008}, "left_after_its_purge": {"O*": 20, "Si*": 6.9, "SiO*": 2.4}, "change_in_solids": {}}]}, "simulated_window_up_to_400_°C": {"rev-vdW-DF2": "none", "r²SCAN+rVV10": "none", "optB88-vdW": "none", "RPBE": "none", "agreement": "No functional has one.", "rev-vdW-DF2, if every adsorbate crowds every other": "none", "rev-vdW-DF2, if a metal atom can join or leave the film with one halogen, as at a kink": "none"}}